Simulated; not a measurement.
{"material": "amorphous SiO₂/largely crystalline HfO₂ with an oxide layer of 50% Nb and 50% Zr", "family": "dipole layers between amorphous silica and largely crystalline hafnia", "design": {"dopant": "Nb", "codopant": "Zr", "share": 50}, "added_cations_1e14_per_cm2": {"Nb": 3.63, "Zr": 3.63}, "method": "Learned potentials made this structure. NEP89 quenched the two films, and PET-MAD relaxed them, and then, with every mass set to 25 u, melted the middle of the stack at 5000 K, held it at 3200 K for 4.5 ps, cooled it to 1400 K in 9 ps and then to 100 K, and relaxed it. r²SCAN at 500 eV (PAW, Γ point, dipole correction) then relaxed it for up to 12 steps, towards 0.12 eV/Å. Atoms tagged 0 stayed where the potentials put them, and those tagged 2 moved as one body. The undoped stacks' and crystalline oxides' values were calculated beforehand in the DFT code, with the same PAW files. A threshold shift is the vacuum step of a blank, which is the same stack with a layer of HfO₂, less this stack's.", "check_against_measurements": "This method missed its check: for six elements, differences between mean shifts were 0.32 V off, where 0.25 was allowed and predicting no change gives 0.44. That supports a large change's direction, and not its size. The other quantities are unchecked. No measured shift was compared for Nb. No measured shift was compared for Zr.", "limits": "There is no silicon channel, gate metal or fixed charge, and the layer was put at the interface by hand. The potentials have no explicit long-range electrostatics. PET-MAD's energies favour large dipoles more than r²SCAN's do, so it probably exaggerates differences between layers. The slab's free faces can set its gap. The melt's height is fixed by an assumed volume for each oxide, which the added thickness mostly repeats.", "note": "This is one small glass. Its step scatters from glass to glass by 0.6 to 1.2 V, depending on the layer, so only the mean of many is a prediction. A state's shares are as the DFT code divides it among the atoms, and another division would give other shares.", "zero_of_the_shifts": "The blank only adds HfO₂ to HfO₂, which should shift nothing, yet its vacuum step lies 0.26 ± 0.05 V from that of the stack with no layer, for an unknown cause. So the zero of these shifts is unsure by about that much, and those from the blank were mostly more negative than the measured ones. This layer's mean shift is negative from the blank and positive from the stack with no layer, so the calculation doesn't show which way it moves a threshold.", "threshold_shift_of_all_cells_V": {"mean": -0.132, "standard_error": 0.067, "cells": 126, "mean_from_the_stack_with_no_layer": 0.133}, "r2SCAN": {"vacuum_step_hafnia_less_silica_eV": -1.059, "slab_gap_eV": 3.044, "highest_filled_state_shares": {"O": 0.96, "Si": 0.0, "Hf": 0.04, "Nb": 0.0, "Zr": 0.0}, "lowest_empty_state_shares": {"O": 0.33, "Si": 0.01, "Hf": 0.01, "Nb": 0.61, "Zr": 0.04}, "threshold_shift_V": -0.534, "largest_force_left_eV_per_angstrom": 2.726, "dopants": {"Nb": {"effective_coordination_number": 4.67, "oxygen_bond_angstrom": 1.92, "share_of_its_oxygens_on_Si": 0.33, "share_of_its_oxygens_on_Hf": 0.44}, "Zr": {"effective_coordination_number": 4.45, "oxygen_bond_angstrom": 2.036, "share_of_its_oxygens_on_Si": 0.39, "share_of_its_oxygens_on_Hf": 0.44}}, "Si_O_Si_bridges": 41, "oxygens_on_one_Si": 14, "O_O_bonds": 0}, "structure_from_the_learned_potentials": {"cell_angstrom": [10.5, 10.5, 29.0], "elements": "O O O Si O Si O Si O O O Si Si O Si O Si O O Si O O O Si Si O O O Si Si O Si O Si O Si O Si O Si O O Si O Si O O O O Si O O O O O O O O O O Si O Si O Si O O O O O Si O O O O O Hf O Hf Hf Hf Hf O O O O Hf O O Hf O O Hf O O Hf O O Hf O O O Hf O O O O Hf O Hf Hf O O O Hf O Hf O Hf O Hf O O Hf O O O O O O O O O O Hf Hf O Hf O Hf O O Hf O Nb O Nb Zr O O O O Zr O O O O O O O Zr Nb O O Nb O Zr O O O", "tags": "00010110010111000001011011011100011010101001101101001010110000110101000111112111221121212222221222112111212122122211121211122221211211212212211211111111111111111111111111", "positions_angstrom": [[5.747, 2.725, 7.5], [1.735, 3.892, 5.531], [0.318, 4.396, 7.678], [6.491, 2.786, 8.916], [6.294, 5.914, 7.36], [2.376, 1.237, 12.475], [1.199, 3.984, 10.24], [0.259, 4.372, 6.05], [9.318, 0.576, 5.27], [7.547, 5.537, 12.151], [5.131, 6.697, 5.264], [1.279, 8.757, 11.929], [0.552, 5.016, 9.152], [8.319, 2.551, 11.321], [8.843, 1.992, 5.93], [10.344, 5.91, 5.647], [7.461, 5.685, 8.462], [9.013, 8.357, 5.91], [1.593, 8.544, 7.634], [6.427, 9.49, 10.824], [6.5, 4.325, 5.309], [5.898, 8.988, 9.357], [1.088, 7.273, 17.896], [5.953, 2.95, 5.911], [1.731, 7.98, 9.17], [4.984, 6.129, 12.1], [3.918, 0.04, 8.496], [9.581, 5.244, 9.94], [7.979, 7.027, 16.337], [4.378, 8.986, 8.786], [9.634, 3.344, 5.44], [9.035, 6.769, 6.112], [1.346, 0.962, 8.302], [1.277, 3.79, 11.868], [5.315, 0.098, 11.161], [6.416, 5.857, 5.731], [0.806, 8.59, 10.36], [2.049, 9.017, 6.151], [7.373, 1.454, 9.148], [10.226, 0.905, 8.333], [6.859, 6.297, 9.868], [4.352, 7.884, 7.603], [3.193, 3.701, 6.259], [1.385, 6.386, 9.078], [6.376, 6.552, 11.438], [0.735, 9.336, 5.294], [3.227, 8.33, 9.738], [1.868, 10.239, 12.204], [9.304, 1.963, 7.499], [4.981, 1.681, 11.37], [8.743, 6.346, 7.684], [9.842, 10.011, 7.606], [3.41, 10.115, 18.801], [4.4, 3.028, 5.346], [7.858, 10.263, 11.015], [3.531, 5.275, 6.74], [5.527, 2.76, 10.231], [10.284, 4.404, 12.499], [7.236, 1.981, 5.595], [2.794, 10.474, 6.258], [9.833, 9.723, 6.006], [7.792, 6.409, 5.156], [8.349, 1.164, 10.405], [8.63, 3.037, 15.236], [3.943, 6.858, 6.366], [9.861, 1.017, 9.895], [7.516, 4.09, 8.779], [2.392, 7.653, 12.368], [2.828, 7.73, 5.553], [3.059, 2.506, 7.382], [2.815, 0.906, 7.611], [5.537, 1.958, 12.849], [9.278, 7.811, 15.782], [3.131, 5.596, 19.011], [2.235, 8.046, 20.189], [0.353, 4.934, 17.156], [0.418, 5.774, 23.414], [0.926, 2.881, 15.521], [7.516, 6.36, 19.74], [10.15, 0.871, 18.678], [2.169, 8.438, 22.309], [7.417, 5.774, 23.414], [9.787, 0.302, 14.71], [8.839, 2.346, 17.688], [7.418, 7.027, 21.83], [3.048, 4.201, 16.913], [9.167, 8.438, 22.312], [6.055, 0.511, 19.595], [7.416, 4.303, 22.026], [5.664, 3.187, 22.316], [0.416, 9.553, 22.026], [9.166, 4.626, 23.841], [7.419, 0.522, 23.42], [7.415, 1.776, 21.838], [0.389, 9.51, 19.073], [0.417, 0.521, 23.42], [5.672, 9.875, 23.841], [2.167, 4.624, 23.843], [2.385, 6.074, 16.719], [0.811, 2.632, 18.639], [7.42, 9.555, 22.022], [3.572, 2.35, 18.745], [7.334, 9.476, 18.928], [8.824, 8.209, 20.11], [5.662, 1.819, 23.792], [5.954, 8.262, 20.014], [2.165, 7.067, 23.781], [9.783, 4.077, 18.68], [5.667, 7.069, 23.783], [3.916, 5.774, 23.412], [4.598, 4.221, 18.709], [3.914, 4.301, 22.023], [9.165, 9.873, 23.844], [9.169, 1.817, 23.792], [0.269, 7.528, 19.718], [7.692, 7.392, 17.941], [5.0, 8.406, 15.982], [2.164, 1.814, 23.794], [1.932, 9.207, 17.754], [5.664, 4.628, 23.838], [2.151, 2.378, 17.037], [5.562, 5.794, 19.774], [3.138, 1.409, 13.881], [2.165, 3.184, 22.318], [0.417, 7.026, 21.828], [3.917, 7.027, 21.828], [2.17, 9.872, 23.839], [1.417, 5.78, 14.883], [9.17, 7.067, 23.786], [8.499, 0.436, 19.745], [7.723, 4.471, 18.676], [0.417, 1.774, 21.836], [5.697, 3.225, 20.24], [6.95, 0.796, 15.211], [9.165, 3.186, 22.317], [4.069, 7.246, 19.645], [3.914, 1.775, 21.836], [5.67, 8.438, 22.309], [4.841, 9.87, 14.711], [3.919, 0.521, 23.419], [3.922, 9.554, 22.025], [9.172, 2.951, 20.245], [7.33, 2.247, 19.622], [0.417, 4.301, 22.026], [8.773, 4.388, 11.395], [5.817, 9.678, 17.438], [4.681, 0.838, 18.296], [6.917, 3.848, 16.56], [3.833, 6.788, 15.165], [5.552, 5.065, 17.175], [1.129, 0.528, 17.195], [3.681, 7.778, 17.58], [3.281, 6.225, 13.306], [5.57, 2.996, 15.273], [9.633, 5.811, 19.697], [2.478, 4.566, 12.53], [1.75, 8.784, 15.773], [8.31, 5.448, 16.052], [6.666, 7.51, 15.541], [3.898, 1.213, 16.457], [10.358, 4.461, 15.32], [4.961, 1.339, 14.64], [8.742, 10.354, 17.314], [3.373, 1.759, 11.288], [8.591, 1.162, 15.833], [6.593, 8.142, 11.71], [0.038, 8.96, 14.856], [6.138, 2.402, 17.845], [1.114, 2.254, 12.303], [0.041, 8.518, 12.931]]}, "structure_after_r2SCAN": {"cell_angstrom": [10.5, 10.5, 29.0], "elements": "O O O Si O Si O Si O O O Si Si O Si O Si O O Si O O O Si Si O O O Si Si O Si O Si O Si O Si O Si O O Si O Si O O O O Si O O O O O O O O O O Si O Si O Si O O O O O Si O O O O O Hf O Hf Hf Hf Hf O O O O Hf O O Hf O O Hf O O Hf O O Hf O O O Hf O O O O Hf O Hf Hf O O O Hf O Hf O Hf O Hf O O Hf O O O O O O O O O O Hf Hf O Hf O Hf O O Hf O Nb O Nb Zr O O O O Zr O O O O O O O Zr Nb O O Nb O Zr O O O", "tags": "00010110010111000001011011011100011010101001101101001010110000110101000111112111221121212222221222112111212122122211121211122221211211212212211211111111111111111111111111", "positions_angstrom": [[5.747, 2.725, 7.5], [1.735, 3.892, 5.531], [0.318, 4.396, 7.678], [6.507, 2.82, 8.893], [6.294, 5.914, 7.36], [2.341, 1.375, 12.386], [1.704, 4.206, 10.105], [0.259, 4.372, 6.05], [9.318, 0.576, 5.27], [7.708, 5.756, 12.137], [5.131, 6.697, 5.264], [1.217, 8.887, 11.906], [0.514, 5.0, 9.19], [8.353, 2.545, 11.465], [8.843, 1.992, 5.93], [10.344, 5.91, 5.647], [7.461, 5.685, 8.462], [9.013, 8.357, 5.91], [1.593, 8.544, 7.634], [6.502, 9.56, 10.789], [6.5, 4.325, 5.309], [5.888, 9.023, 9.362], [1.203, 7.849, 17.443], [5.953, 2.95, 5.911], [1.665, 8.044, 9.182], [5.101, 6.225, 11.911], [3.918, 0.04, 8.496], [9.646, 4.818, 10.151], [8.111, 7.558, 15.985], [4.363, 8.979, 8.79], [9.634, 3.344, 5.44], [9.035, 6.769, 6.112], [1.346, 0.962, 8.302], [1.594, 4.046, 11.733], [5.451, 0.214, 11.159], [6.416, 5.857, 5.731], [0.793, 8.824, 10.322], [2.049, 9.017, 6.151], [7.386, 1.519, 9.24], [10.226, 0.905, 8.333], [6.974, 6.418, 9.815], [4.352, 7.884, 7.603], [3.193, 3.701, 6.259], [1.077, 6.534, 9.092], [6.535, 6.662, 11.366], [0.735, 9.336, 5.294], [3.196, 8.309, 9.707], [1.659, 10.396, 12.422], [9.304, 1.963, 7.499], [4.899, 1.723, 11.145], [8.743, 6.346, 7.684], [9.842, 10.011, 7.606], [3.547, 10.669, 18.419], [4.4, 3.028, 5.346], [7.963, 10.267, 10.969], [3.531, 5.275, 6.74], [5.353, 2.81, 10.022], [10.746, 4.82, 12.384], [7.236, 1.981, 5.595], [2.794, 10.474, 6.258], [9.833, 9.723, 6.006], [7.792, 6.409, 5.156], [8.407, 1.233, 10.465], [8.812, 4.002, 13.726], [3.943, 6.858, 6.366], [9.897, 1.106, 9.888], [7.516, 4.09, 8.779], [2.432, 7.85, 12.164], [2.828, 7.73, 5.553], [3.059, 2.506, 7.382], [2.815, 0.906, 7.611], [5.442, 2.328, 12.525], [9.401, 8.462, 15.642], [3.246, 6.169, 18.372], [2.272, 8.639, 19.67], [0.67, 5.486, 16.687], [0.474, 6.374, 22.894], [0.697, 3.298, 15.052], [7.601, 6.844, 19.292], [10.301, 1.418, 17.764], [2.225, 9.038, 21.789], [7.473, 6.375, 22.894], [9.892, 0.943, 13.596], [8.939, 3.415, 16.504], [7.475, 7.627, 21.31], [3.312, 4.738, 16.308], [9.223, 9.038, 21.792], [6.054, 1.133, 19.242], [7.472, 4.903, 21.506], [5.721, 3.787, 21.796], [0.473, 10.153, 21.506], [9.222, 5.227, 23.321], [7.475, 1.122, 22.9], [7.471, 2.376, 21.318], [0.438, 10.132, 18.459], [0.474, 1.121, 22.9], [5.728, 10.475, 23.321], [2.224, 5.225, 23.323], [2.521, 6.625, 16.339], [0.795, 3.193, 17.969], [7.476, 10.156, 21.502], [3.546, 3.012, 18.325], [7.181, 9.993, 18.589], [8.867, 8.837, 19.608], [5.718, 2.419, 23.272], [5.877, 8.888, 19.637], [2.222, 7.667, 23.261], [9.811, 4.689, 18.04], [5.723, 7.67, 23.264], [3.972, 6.374, 22.892], [4.79, 4.815, 18.132], [3.97, 4.901, 21.504], [9.221, 10.473, 23.324], [9.225, 2.417, 23.272], [0.305, 8.153, 19.194], [7.637, 7.922, 17.55], [5.245, 8.887, 15.567], [2.221, 2.415, 23.274], [2.11, 9.745, 17.268], [5.721, 5.229, 23.318], [2.254, 3.064, 16.473], [5.626, 6.394, 19.245], [3.174, 1.7, 13.722], [2.221, 3.784, 21.798], [0.473, 7.626, 21.308], [3.974, 7.627, 21.308], [2.226, 10.472, 23.319], [1.661, 6.224, 14.459], [9.226, 7.668, 23.266], [8.46, 1.118, 18.568], [7.745, 4.98, 18.349], [0.473, 2.374, 21.316], [5.707, 3.819, 19.747], [7.284, 1.802, 14.709], [9.221, 3.786, 21.797], [4.099, 7.805, 19.176], [3.97, 2.376, 21.316], [5.726, 9.038, 21.789], [5.202, 10.437, 14.404], [3.976, 1.122, 22.899], [3.978, 10.154, 21.505], [9.274, 3.497, 19.638], [7.371, 2.898, 19.162], [0.473, 4.901, 21.506], [8.883, 4.325, 11.887], [6.011, 10.208, 17.032], [4.667, 1.528, 17.984], [7.012, 4.316, 15.954], [3.996, 7.328, 14.838], [5.818, 5.645, 16.631], [1.61, 1.133, 16.72], [3.815, 8.411, 17.133], [3.438, 6.482, 13.082], [5.556, 3.665, 14.735], [9.72, 6.427, 19.082], [2.846, 4.653, 12.487], [1.748, 9.385, 15.33], [8.564, 5.975, 15.763], [6.869, 7.946, 15.025], [4.095, 1.845, 16.117], [10.514, 5.14, 14.799], [5.066, 1.886, 14.313], [9.586, 11.276, 16.025], [3.314, 1.544, 11.107], [9.066, 2.119, 14.749], [6.668, 8.244, 11.703], [0.001, 9.651, 14.502], [6.189, 3.049, 17.389], [1.213, 2.517, 12.131], [-0.031, 8.554, 12.876]]}, "run_times": ["melt and quench of 2 cells with the learned potential PET-MAD, 64 runs (170 atoms): 2,002 to 7,638 s each on 4 vCPUs (AMD EPYC, Intel Xeon).", "r²SCAN relaxation, 128 runs (170 atoms): 120 to 1,322 s each on 16 vCPUs (AMD EPYC, Intel Xeon).", "HSE06 single point, 4 runs (170 atoms): 693 to 792 s each on 16 vCPUs (AMD EPYC)."]}